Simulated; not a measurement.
{"formula": "Mg2Zn4Ga5", "space_group": "Immm", "property": "Bader charges", "method": {"name": "r²SCAN, with Bader's analysis of the density", "program": "our DFT code", "known_error": "In our tests on over 100 crystals, our DFT code's and VASP's mean charges of an element differed by 0.01 e in the median, and by about 0.3 e at most, in perchlorates, where our DFT code's match a calculation with all the electrons."}, "notes": ["Sites are numbered by element in the order of the structure's list, and are given only where an element's atoms differ by 0.05 e or more.", "A Bader charge is not an oxidation state: in a salt it's usually smaller, and in an alloy it also counts how the atoms share the space.", "Our own script averages the atoms' charges, and gives any maximum of the density on a bond between two like atoms of a non-metal or metalloid to those atoms.", "Electrons between the atoms, as in an electride, count as an atom's unless the density has a maximum there."], "values": {"mean_charges_e": {"Mg": 1.55, "Zn": -0.43, "Ga": -0.27}, "charges_of_unlike_sites_e": {"Ga1": -0.86, "Ga2": -0.12}, "mean_basin_volumes_Å3": {"Mg": 7.0, "Zn": 19.3, "Ga": 19.6}}, "structure": {"cell": {"a": 5.067, "b": 7.812, "c": 9.568}, "sites": [["Mg", "4i", 0, 0, 0.1634], ["Zn", "8l", 0, 0.3315, 0.2573], ["Ga", "2b", 0, 0.5, 0.5], ["Ga", "8n", 0.2506, 0.3265, 0]], "relaxed_in": "r²SCAN", "starting_structure": "a calculated one from the Alexandria database"}, "ground_state": {"method": "r²SCAN", "program": "our DFT code", "energy_above_hull_meV_per_atom": 121, "magnetic_order": "none"}, "run_times": {"this_property": ["Our DFT code, r²SCAN single point with Bader charges (11 atoms, 540 k-points): 15 s on 16 vCPUs (AMD EPYC)."]}}